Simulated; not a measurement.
{"formula": "SrZnOSe", "space_group": "P6_3mc", "property": "second-order optical susceptibility", "method": {"name": "r²SCAN perturbation theory to third order, for the electrons at low frequency with the ions held", "program": "The DFT code, with our own scripts for the figures over directions", "known_error": "In our tests on 17 crystals with gaps over 1.5 eV in r²SCAN, a main entry was typically 15% from the one measured with infrared light and at worst 3 times it, in NaNO₂, and small entries were far rougher."}, "notes": ["The response has local fields but no excitons, and keeps r²SCAN's own gap, which is about 2.6 eV on its k-mesh, though a mesh can miss the band edges.", "d is half of χ⁽²⁾, in Voigt's notation with x along a and z along c. Symmetry, and Kleinman's at low frequency, gives the entries that aren't listed, and all change sign in the inverted crystal.", "A powder's d is Kurtz and Perry's root mean square over orientations, which ignores phase matching. The largest d is a size, without its sign.", "Miller's ratio is the powder's d over the cube of the mean linear susceptibility.", "r²SCAN can make the gap of an oxide of Zn far too narrow and the electrons' response too large, as in our tests it made ZnO's d₃₃ three times what Zu et al. (arXiv:2304.14532) measured.", "The remaining notes are on the crystal's structure and ground state.", "The gap in r²SCAN is typically 20 to 30% too narrow, by our tests."], "structure": {"cell": {"a": 4.019, "c": 11.812}, "sites": [["Sr", "2b", "1/3", "2/3", 0], ["Zn", "2a", 0, 0, 0.2188], ["O", "2a", 0, 0, 0.059], ["Se", "2b", "1/3", "2/3", 0.298]], "relaxed_in": "r²SCAN", "starting_structure": "a calculated one, made by putting other elements into a structure from the Materials Project or the Crystallography Open Database and relaxing it with the learned potential PET-OMat"}, "values": {"powder_d_pm_per_V": 2.64, "largest_d_with_pump_and_harmonic_polarised_alike_pm_per_V": 5.35, "light_polarised_for_that_d": "along c", "d_pm_per_V": {"d33": -5.35, "d31": -0.84}, "refractive_indices_for_light_polarised": {"across c": 2.265, "along c": 2.033}, "miller_ratio_pm_per_V": 0.048}, "ground_state": {"method": "r²SCAN", "program": "dft", "energy_above_hull_meV_per_atom": 0, "magnetic_order": "none"}, "run_times": {"this_property": ["r²SCAN DFPT Raman tensors and χ⁽²⁾ with their ground state (8 atoms, 72 k-points, 484-point k-mesh for the density and further k-points of its own for the field's response): 94 s on 16 vCPUs (AMD EPYC)."]}}